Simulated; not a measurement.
{"formula": "SrAl2S4", "space_group": "Cccm", "property": "surface energy and band edges", "of": {"face": "(0 2 3)", "termination": "AlS, with S at 0.47 Å beneath it as cut"}, "method": {"name": "r²SCAN on a slab, with HSE06 for the band edges that are marked so", "program": "dft", "known_error": "In our tests on ten faces, ionisation energies were on average 0.4 eV off in HSE06 and 0.8 in r²SCAN, and up to 1.1 and 1.7 too low (MgO), and seven faces' affinities 0.3 and 0.4 eV off on average, and up to 0.9 and 1.2; the surface energy is untested."}, "notes": ["The band edges are the crystal's own, and leave out the face's states in the gap.", "The cut parts a slightly buckled plane of atoms, and a face that ends in the whole plane can have very different values.", "The cut breaks 8.8 Sr–S (3.13 to 3.17 Å) and 3.5 Al–S (2.26 to 2.28 Å) bonds per nm², for the two new faces together.", "The slab is bare and stoichiometric. A learned potential (PET-OMat) chose its cut and starting positions, from which r²SCAN relaxed it, with its middle held. A reconstruction may have been missed.", "The remaining notes are on the crystal's structure and ground state.", "A real form can lie above another if it is made at high pressure or temperature. DFT can also misrank two forms, as r²SCAN puts rutile above anatase, and hcp Co above bcc.", "The gap in r²SCAN is typically 20 to 30% too narrow, by our tests."], "caution": "Some of these results are doubtful; see the notes after them.", "structure": {"cell": {"a": 5.936, "b": 10.555, "c": 10.584}, "sites": [["Sr", "4a", 0, 0, 0.25], ["Al", "8l", 0.001, 0.2606, 0], ["S", "8k", 0.25, 0.25, 0.1614], ["S", "8l", 0.2337, 0.911, 0]], "relaxed_in": "r²SCAN", "starting_structure": "a calculated one from the Materials Project", "slab": {"atoms": 84, "thickness_A": 17.6, "surface_cell": {"a": 5.94, "b": 19.27, "gamma": 81.1}}}, "values": {"surface_energy_J_per_m2": 0.61, "ionisation_energy_eV": 6.55, "electron_affinity_eV": 2.18, "ionisation_energy_hse06_eV": 6.95, "electron_affinity_hse06_eV": 1.95, "gap_at_face_eV": 2.96, "filled_surface_states_above_valence_top_eV": 1.2, "empty_surface_states_below_conduction_bottom_eV": 0.21, "tensile_surface_stress_averaged_over_directions_N_per_m": 0.4, "outer_atoms_move_out_from_slab_middle_A": {"Al": -1.13, "S": 0.05}}, "ground_state": {"method": "r²SCAN", "program": "dft", "energy_above_hull_meV_per_atom": 9, "magnetic_order": "none"}, "notes_on_the_results": {"notes": ["Relaxing forms new Al–S bonds of 2.36 Å in place of severed ones.", "It moves Al atoms by up to 1.5 Å, so the values are of a face that has rearranged, and may no longer end as it was cut.", "Another cut of this face, which the learned potential puts about as low or lower, wasn't calculated to the end or failed a check.", "The remaining notes are on the crystal's structure and ground state.", "The crystal lies 9 meV per atom above another structure of this formula, one from the Materials Project in space group Fddd."]}, "run_times": {"this_property": ["The learned potential PET-OMat, first guess at the structure, which DFT may not use (14 atoms): 8 s on 4 vCPUs (AMD EPYC).", "The learned potential PET-OMat, screening and relaxations of candidate slabs, 3 runs (at most 128 atoms): from 83 s (1 face) to 6.7 min (12 faces) on 16 vCPUs (AMD EPYC), summing to 12 min.", "r²SCAN relaxation in a fixed cell, 6 runs (cell with vacuum): from 21 s (42 atoms, 6 k-points, 4 steps) to 54 s (84 atoms, 3 k-points, 7 steps) on 16 vCPUs (AMD EPYC), summing to 3.8 min.", "r²SCAN single point, 11 runs: from 14 s (56 atoms, 3 k-points, cell with vacuum) to 4.0 min (84 atoms, 30 k-points, cell with vacuum) on 16 vCPUs, summing to 10 min.", "r²SCAN single point, 4 runs: from 12 s (14 atoms, 56 k-points) to 27 s (42 atoms, 3 k-points, cell with vacuum) on 4 vCPUs (AMD EPYC), summing to 86 s.", "r²SCAN single point with band energies, 3 runs (cell with vacuum): from 79 s (70 atoms, 8 k-points, bands at 18 k-points) to 2.0 min (84 atoms, 8 k-points, bands at 14 k-points) on 16 vCPUs (AMD EPYC), summing to 4.7 min.", "r²SCAN single point with band energies (14 atoms, 24 k-points, bands at 1 k-point): 7 s on 4 vCPUs (AMD EPYC).", "HSE06 single point with band energies (14 atoms, 24 k-points, bands at 5 k-points): 11 s on 16 vCPUs (AMD EPYC).", "HSE06 single point, 3 runs (cell with vacuum): from 52 s (42 atoms, 3 k-points) to 1.7 min (56 atoms, 3 k-points) on 16 vCPUs (AMD EPYC), summing to 4.2 min.", "Together these used 9.5 vCPU-hours.", "These runs were for 4 cuts of its faces together."]}}